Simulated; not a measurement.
{"material": "amorphous SiO₂/largely crystalline HfO₂ with an oxide layer of Bi, at 3.6×10¹⁴ cations/cm²", "family": "thinner and thicker dipole layers between amorphous silica and largely crystalline hafnia", "design": {"dopant": "Bi", "codopant": null, "share": 50, "cations": 4}, "added_cations_1e14_per_cm2": {"Bi": 3.63}, "method": "Learned potentials made this structure. NEP89 quenched the two films, and PET-MAD relaxed them, and then, with every mass set to 25 u, melted the middle of the stack at 5000 K, held it at 3200 K for 4.5 ps, cooled it to 1400 K in 9 ps and then to 100 K, and relaxed it. r²SCAN at 500 eV (PAW, Γ point, dipole correction) then relaxed it for up to 12 steps, towards 0.12 eV/Å. Atoms tagged 0 stayed where the potentials put them, and those tagged 2 moved as one body. The undoped stacks' and crystalline oxides' values were calculated beforehand in the DFT code, with the same PAW files. A threshold shift is the vacuum step of a blank, which is the same stack with a layer of HfO₂, less this stack's. The blank's layer has as many cations as this one. What HSE06 adds to the blank is taken from a blank with eight. No cell was tested for whether bonds still join the silica to the hafnia.", "check_against_measurements": "At this dose the method failed its check. With La, Al and Y, mean shifts from the blank were 0.165 V off, where predicting no shift gives 0.166, though the three came out in the measured order. From the stack with no layer, which wasn't the check's zero, they were 0.05 V off. The measured values were interpolated or scaled from other doses, and the other elements and quantities are unchecked at this one. No measured shift was compared for Bi.", "limits": "There is no silicon channel, gate metal or fixed charge, and the layer was put at the interface by hand. The potentials have no explicit long-range electrostatics. PET-MAD's energies favour large dipoles more than r²SCAN's do, so it probably exaggerates differences between layers. The slab's free faces can set its gap. The melt's height is fixed by an assumed volume for each oxide, which the added thickness mostly repeats.", "note": "This is one small glass. Its step scatters from glass to glass by 0.6 to 1.2 V, depending on the layer, so only the mean of many is a prediction. A state's shares are as the DFT code divides it among the atoms, and another division would give other shares.", "zero_of_the_shifts": "The blank only adds HfO₂ to HfO₂, which should shift nothing, yet its vacuum step lies 0.21 ± 0.05 V from that of the stack with no layer, for an unknown cause. So the zero of these shifts is unsure by about that much, and those from the blank were mostly more negative than the measured ones.", "threshold_shift_of_all_cells_V": {"mean": -0.483, "standard_error": 0.069, "cells": 128, "mean_from_the_stack_with_no_layer": -0.269}, "r2SCAN": {"vacuum_step_hafnia_less_silica_eV": -1.648, "slab_gap_eV": 3.585, "highest_filled_state_shares": {"O": 0.76, "Si": 0.0, "Hf": 0.03, "Bi": 0.2}, "lowest_empty_state_shares": {"O": 0.44, "Si": 0.01, "Hf": 0.09, "Bi": 0.47}, "threshold_shift_V": -0.195, "largest_force_left_eV_per_angstrom": 0.095, "dopants": {"Bi": {"effective_coordination_number": 3.75, "oxygen_bond_angstrom": 2.196, "share_of_its_oxygens_on_Si": 0.29, "share_of_its_oxygens_on_Hf": 0.86}}, "Si_O_Si_bridges": 43, "oxygens_on_one_Si": 10, "O_O_bonds": 0}, "structure_from_the_learned_potentials": {"cell_angstrom": [10.5, 10.5, 28.0], "elements": "O Si O Si O O O Si Si Si Si O O O O O O O Si O O O O O O O O Si Si O O O Si Si Si Si O O O O O Si O Si Si O O Si O O O Si Si Si O O Si O O O O O O O O O O Si Si O O Si O O O Hf Hf O O O O Hf Hf O O Hf O O O Hf Hf O Hf O O O O O O Hf Hf Hf O Hf Hf O O O O O O O O O Hf Hf Hf O O O O Hf Hf O O O Hf O O Hf O Hf Hf O Hf O O O O Hf O O O O O Bi O O O O Bi Bi O Bi", "tags": "0001110010001000011100110010001011000011000011100001111111001111101111101221112211222212211111211122221112111111111222212222221111212121221222221111111111", "positions_angstrom": [[5.39, 8.342, 5.74], [2.246, 3.444, 5.824], [2.34, 6.485, 7.808], [2.405, 8.909, 11.421], [9.142, 5.331, 10.626], [4.179, 10.02, 14.958], [1.194, 2.421, 5.106], [0.856, 8.887, 6.322], [7.811, 4.672, 9.951], [4.861, 2.137, 6.438], [2.404, 6.354, 6.179], [0.125, 1.775, 7.431], [9.544, 9.418, 10.338], [1.341, 10.381, 5.885], [5.27, 7.155, 8.055], [6.27, 3.005, 6.45], [5.158, 4.375, 8.298], [3.37, 3.735, 10.118], [1.53, 1.2, 11.076], [6.951, 7.286, 12.478], [3.773, 2.955, 5.531], [7.704, 4.504, 8.334], [6.787, 9.802, 16.707], [4.561, 6.24, 11.967], [3.962, 6.274, 5.81], [1.108, 8.76, 7.92], [2.487, 8.003, 10.065], [6.443, 4.4, 7.303], [5.823, 9.786, 6.353], [7.312, 9.922, 5.764], [7.475, 0.529, 10.282], [1.628, 7.661, 5.584], [5.898, 6.826, 11.331], [6.935, 1.968, 10.862], [0.986, 2.712, 8.411], [5.941, 8.342, 8.911], [6.418, 5.698, 6.311], [5.719, 9.681, 7.982], [2.565, 10.47, 11.022], [0.904, 8.679, 12.021], [4.353, 1.982, 7.989], [0.433, 1.247, 5.928], [5.031, 0.62, 5.88], [8.786, 10.09, 6.317], [10.126, 9.664, 11.827], [5.406, 8.098, 10.412], [3.474, 8.698, 12.612], [1.553, 7.498, 8.821], [9.752, 8.802, 6.054], [9.444, 0.815, 5.465], [1.853, 4.984, 5.488], [2.539, 3.916, 11.537], [0.156, 5.177, 10.067], [3.79, 8.599, 14.2], [0.138, 0.717, 11.771], [1.967, 2.461, 11.946], [6.519, 2.979, 13.849], [5.521, 2.355, 10.201], [0.121, 3.906, 9.058], [8.699, 10.322, 7.933], [7.538, 8.436, 9.175], [6.598, 5.604, 10.466], [6.347, 4.624, 13.594], [0.339, 6.617, 9.374], [1.463, 1.7, 9.548], [2.088, 3.343, 7.422], [1.281, 4.921, 11.2], [8.295, 9.861, 9.429], [4.546, 3.124, 9.164], [7.957, 3.144, 10.464], [6.784, 2.161, 12.47], [5.295, 6.881, 6.453], [1.007, 8.614, 17.116], [7.768, 0.41, 22.89], [7.44, 9.16, 21.077], [4.972, 5.734, 18.679], [8.253, 9.729, 14.789], [8.209, 5.373, 15.656], [10.209, 0.415, 22.839], [4.912, 9.167, 20.88], [1.691, 1.164, 14.634], [4.518, 5.543, 13.799], [1.078, 3.91, 21.365], [2.517, 3.909, 22.892], [4.958, 7.415, 22.839], [8.914, 5.661, 22.465], [0.66, 3.801, 19.263], [7.768, 3.91, 22.894], [2.191, 2.16, 21.078], [10.298, 1.951, 18.726], [7.272, 9.563, 18.579], [5.144, 2.532, 14.636], [7.58, 6.832, 16.995], [6.331, 2.218, 17.148], [2.518, 0.41, 22.892], [8.955, 0.193, 18.735], [3.964, 1.369, 17.136], [1.008, 0.343, 19.204], [7.44, 2.162, 21.078], [3.663, 5.66, 22.466], [3.664, 9.159, 22.465], [6.328, 3.912, 21.367], [6.152, 3.926, 19.243], [10.369, 5.54, 18.705], [10.463, 9.129, 18.699], [2.19, 9.16, 21.077], [3.825, 3.922, 18.184], [8.768, 8.183, 18.011], [7.726, 2.89, 14.934], [8.001, 7.76, 15.165], [9.634, 0.305, 15.678], [9.12, 2.881, 17.448], [3.236, 5.474, 15.481], [6.347, 7.456, 18.875], [7.553, 3.81, 16.806], [1.077, 0.411, 21.366], [8.914, 2.161, 22.467], [10.209, 3.916, 22.836], [10.163, 2.168, 20.881], [0.845, 5.567, 16.979], [7.769, 7.41, 22.891], [1.078, 7.411, 21.363], [8.913, 9.16, 22.466], [2.518, 7.409, 22.89], [10.162, 9.17, 20.88], [10.162, 5.669, 20.88], [5.568, 0.818, 15.73], [0.689, 7.306, 19.302], [6.766, 0.297, 14.272], [2.208, 6.942, 16.587], [2.19, 5.659, 21.077], [5.077, 2.265, 18.718], [6.328, 7.411, 21.366], [6.037, 5.472, 17.002], [6.327, 0.41, 21.365], [4.85, 7.431, 14.473], [7.441, 5.66, 21.079], [10.209, 7.416, 22.836], [3.502, 6.849, 18.04], [3.663, 2.16, 22.467], [4.913, 2.166, 20.883], [4.958, 3.915, 22.838], [4.959, 0.412, 22.838], [4.912, 5.669, 20.882], [2.416, 8.253, 15.011], [2.238, 10.459, 16.255], [3.215, 4.347, 12.915], [9.112, 9.418, 13.034], [6.076, 0.506, 19.27], [1.05, 2.047, 17.069], [2.908, 3.416, 16.33], [10.412, 2.139, 15.162], [8.488, 5.428, 18.134], [8.31, 6.207, 13.637]]}, "structure_after_r2SCAN": {"cell_angstrom": [10.5, 10.5, 28.0], "elements": "O Si O Si O O O Si Si Si Si O O O O O O O Si O O O O O O O O Si Si O O O Si Si Si Si O O O O O Si O Si Si O O Si O O O Si Si Si O O Si O O O O O O O O O O Si Si O O Si O O O Hf Hf O O O O Hf Hf O O Hf O O O Hf Hf O Hf O O O O O O Hf Hf Hf O Hf Hf O O O O O O O O O Hf Hf Hf O O O O Hf Hf O O O Hf O O Hf O Hf Hf O Hf O O O O Hf O O O O O Bi O O O O Bi Bi O Bi", "tags": "0001110010001000011100110010001011000011000011100001111111001111101111101221112211222212211111211122221112111111111222212222221111212121221222221111111111", "positions_angstrom": [[5.39, 8.342, 5.74], [2.246, 3.444, 5.824], [2.34, 6.485, 7.808], [2.409, 8.829, 11.416], [9.147, 5.287, 10.628], [3.999, 9.66, 14.936], [1.194, 2.421, 5.106], [0.856, 8.887, 6.322], [7.829, 4.608, 9.943], [4.861, 2.137, 6.438], [2.404, 6.354, 6.179], [0.125, 1.775, 7.431], [9.612, 9.332, 10.232], [1.341, 10.381, 5.885], [5.27, 7.155, 8.055], [6.27, 3.005, 6.45], [5.158, 4.375, 8.298], [3.361, 3.661, 10.114], [1.508, 1.127, 11.059], [7.027, 7.119, 12.485], [3.773, 2.955, 5.531], [7.704, 4.504, 8.334], [6.601, 9.343, 16.436], [4.631, 6.086, 11.987], [3.962, 6.274, 5.81], [1.108, 8.76, 7.92], [2.523, 7.977, 10.032], [6.443, 4.4, 7.303], [5.823, 9.786, 6.353], [7.312, 9.922, 5.764], [7.493, 0.438, 10.217], [1.628, 7.661, 5.584], [5.933, 6.737, 11.336], [6.974, 1.874, 10.776], [0.986, 2.712, 8.411], [5.941, 8.342, 8.911], [6.418, 5.698, 6.311], [5.719, 9.681, 7.982], [2.561, 10.406, 11.053], [0.901, 8.577, 11.977], [4.353, 1.982, 7.989], [0.433, 1.247, 5.928], [5.031, 0.62, 5.88], [8.786, 10.09, 6.317], [10.125, 9.547, 11.747], [5.465, 8.035, 10.433], [3.467, 8.488, 12.571], [1.553, 7.498, 8.821], [9.752, 8.802, 6.054], [9.444, 0.815, 5.465], [1.853, 4.984, 5.488], [2.506, 3.837, 11.51], [0.162, 5.17, 10.066], [3.729, 8.252, 14.151], [0.117, 0.614, 11.745], [1.901, 2.396, 11.943], [6.488, 2.671, 13.752], [5.562, 2.341, 10.167], [0.121, 3.906, 9.058], [8.699, 10.322, 7.933], [7.547, 8.38, 9.12], [6.609, 5.512, 10.464], [6.381, 4.333, 13.504], [0.343, 6.615, 9.389], [1.447, 1.671, 9.543], [2.088, 3.343, 7.422], [1.282, 4.883, 11.193], [8.325, 9.784, 9.388], [4.561, 3.112, 9.158], [7.999, 3.074, 10.438], [6.856, 1.917, 12.382], [5.295, 6.881, 6.453], [0.799, 8.081, 16.886], [7.659, -0.2, 22.66], [7.331, 8.55, 20.846], [4.871, 5.245, 18.47], [7.941, 9.229, 14.503], [8.242, 4.875, 15.558], [10.1, -0.195, 22.609], [4.802, 8.557, 20.65], [1.477, 0.312, 14.458], [4.563, 5.281, 13.788], [0.969, 3.3, 21.135], [2.408, 3.299, 22.661], [4.85, 6.805, 22.608], [8.805, 5.05, 22.235], [0.634, 3.169, 19.054], [7.659, 3.3, 22.664], [2.082, 1.55, 20.847], [10.126, 1.329, 18.524], [7.076, 9.056, 18.289], [5.073, 2.244, 14.432], [7.491, 6.325, 16.787], [6.248, 1.688, 16.988], [2.409, -0.201, 22.661], [8.797, -0.347, 18.545], [3.809, 0.99, 16.939], [0.885, -0.276, 18.978], [7.331, 1.552, 20.848], [3.554, 5.05, 22.236], [3.554, 8.549, 22.235], [6.219, 3.302, 21.136], [6.07, 3.382, 18.987], [10.267, 4.871, 18.519], [10.282, 8.537, 18.502], [2.081, 8.55, 20.847], [3.685, 3.501, 18.034], [8.594, 7.702, 17.796], [7.625, 2.449, 14.872], [7.983, 7.262, 15.0], [9.214, -0.188, 15.507], [8.996, 2.528, 17.482], [3.266, 5.103, 15.455], [6.222, 6.921, 18.678], [7.423, 3.343, 16.743], [0.968, -0.2, 21.136], [8.805, 1.551, 22.237], [10.1, 3.306, 22.605], [10.054, 1.557, 20.651], [0.951, 4.87, 16.833], [7.66, 6.8, 22.66], [0.969, 6.8, 21.133], [8.804, 8.55, 22.236], [2.409, 6.799, 22.659], [10.053, 8.56, 20.649], [10.053, 5.059, 20.65], [5.422, 0.49, 15.484], [0.566, 6.674, 19.029], [6.474, -0.158, 13.982], [2.102, 6.53, 16.515], [2.081, 5.049, 20.846], [4.929, 1.743, 18.488], [6.219, 6.8, 21.135], [5.934, 4.971, 16.77], [6.218, -0.2, 21.134], [4.882, 7.166, 14.443], [7.332, 5.05, 20.849], [10.1, 6.805, 22.606], [3.425, 6.45, 17.926], [3.554, 1.549, 22.237], [4.804, 1.556, 20.652], [4.849, 3.304, 22.608], [4.85, -0.198, 22.607], [4.803, 5.059, 20.651], [2.395, 7.699, 14.889], [2.132, 10.032, 16.272], [3.186, 4.235, 12.887], [9.035, 9.279, 12.864], [5.907, -0.042, 19.046], [0.76, 1.37, 16.805], [2.544, 3.252, 16.28], [10.273, 1.423, 14.824], [8.379, 4.992, 18.015], [8.278, 5.725, 13.507]]}, "run_times": ["melt and quench of 2 cells with the learned potential PET-MAD, 64 runs (154 atoms): 1,754 to 5,091 s each on 4 vCPUs (AMD EPYC, Intel Xeon).", "r²SCAN relaxation, 128 runs (154 atoms): 95 to 1,143 s each on 16 vCPUs (AMD EPYC, Intel Xeon).", "HSE06 single point, 4 runs (154 atoms): 344 to 1,081 s each on 16 vCPUs (AMD EPYC, Intel Xeon)."]}